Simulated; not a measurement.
{"formula": "SrBi2Ta2O9", "space_group": "I4/mmm", "property": "surface energy and band edges", "of": {"face": "(0 0 1)", "terminations": ["SrO, with 2 O at 1.91 Å beneath it as cut", "2 O, with Ta at 0.22 Å beneath it as cut"]}, "method": {"name": "r²SCAN on a slab, with HSE06 for the band edges that are marked so", "program": "dft", "known_error": "In our tests on ten faces, ionisation energies were on average 0.4 eV off in HSE06 and 0.8 in r²SCAN, and up to 1.1 and 1.7 too low (MgO), and seven faces' affinities 0.3 and 0.4 eV off on average, and up to 0.9 and 1.2; the surface energy is untested."}, "notes": ["The band edges are the crystal's own, and leave out the face's states in the gap, which either side may hold.", "The cut breaks 26.2 Sr–O (2.73 Å) and 6.6 Ta–O (2.13 Å) bonds per nm², for the two new faces together.", "The slab's two sides differ, so its energy and stress are their means, and any pair of numbers is in the order of the terminations.", "The slab is bare and stoichiometric. A learned potential (PET-OMat) chose its cut and starting positions, from which r²SCAN relaxed it, with its middle held. A reconstruction may have been missed.", "The remaining notes are on the crystal's structure and ground state.", "A real form can lie above another if it is made at high pressure or temperature. DFT can also misrank two forms, as r²SCAN puts rutile above anatase, and hcp Co above bcc.", "With spin–orbit coupling a gap in r²SCAN is usually too narrow, so it needn't be nearer the real one than the gap without."], "caution": "Some of these results are doubtful; see the notes after them.", "values": {"mean_surface_energy_J_per_m2": 1.21, "ionisation_energy_eV": [4.16, 6.8], "electron_affinity_eV": [1.46, 4.11], "ionisation_energy_hse06_eV": [4.83, 7.5], "electron_affinity_hse06_eV": [1.24, 3.91], "filled_surface_states_above_valence_top_eV": 1.02, "empty_surface_states_below_conduction_bottom_eV": 0.2, "mean_tensile_surface_stress_averaged_over_directions_N_per_m": 3.4, "outer_atoms_move_out_from_slab_middle_A": [{"O": 0.0, "Sr": -0.13}, {"O": -0.03}]}, "measured": ["Measured on SrBi2Ta2O9 (Cmc21): electron affinity 3.4 eV (film, XPS)."], "structure": {"cell": {"a": 3.905, "c": 24.673}, "sites": [["Sr", "2a", 0, 0, 0], ["Bi", "4e", 0, 0, 0.2005], ["Ta", "4e", 0, 0, 0.4138], ["O", "2b", 0, 0, 0.5], ["O", "4d", 0, 0.5, 0.25], ["O", "4e", 0, 0, 0.3377], ["O", "8g", 0, 0.5, 0.0774]], "relaxed_in": "r²SCAN", "starting_structure": "a calculated one from the Materials Project", "slab": {"atoms": 28, "thickness_A": 24.7, "surface_cell": {"a": 3.9, "b": 3.9, "gamma": 90.0}}}, "ground_state": {"method": "r²SCAN", "program": "dft", "energy_above_hull_meV_per_atom": 21, "magnetic_order": "none"}, "notes_on_the_results": {"notes": ["Relaxed in a learned potential, the crystal itself gains a little by distorting, which may have lowered this surface energy by up to 0.07 J/m².", "The values leave out spin–orbit coupling, which takes the crystal's gap from 2.70 to 2.27 eV, and can move both band edges.", "Another cut of this face, which the learned potential puts about as low or lower, wasn't calculated to the end or failed a check.", "The remaining notes are on the crystal's structure and ground state.", "The crystal lies 21 meV per atom above another structure of this formula, a measured one (COD 1525918) in space group Cmc2_1.", "Without spin–orbit coupling, a wide gap in r²SCAN of an oxide of Bi is typically within about 10% of the measured edge of absorption."]}, "run_times": {"this_property": ["The learned potential PET-OMat, first guess at the structure, which DFT may not use (14 atoms): 9 s on 4 vCPUs (Intel Xeon).", "The learned potential PET-OMat, screening and relaxations of candidate slabs, 4 runs (at most 128 atoms): from 2.0 min (1 face) to 11 min (13 faces) on 16 vCPUs, summing to 22 min.", "r²SCAN single point, 18 runs: from 16 s (84 atoms, 2 k-points, cell with vacuum) to 4.1 min (70 atoms, 70 k-points, cell with vacuum) on 16 vCPUs, summing to 23 min.", "r²SCAN single point, 10 runs: from 7 s (14 atoms, 16 k-points, cell with vacuum) to 25 s (28 atoms, 36 k-points, cell with vacuum) on 4 vCPUs (AMD EPYC), summing to 2.6 min.", "r²SCAN relaxation in a fixed cell, 7 runs (cell with vacuum): from 11 s (28 atoms, 25 k-points, 4 steps) to 4.3 min (140 atoms, 6 k-points, 10 steps) on 16 vCPUs (AMD EPYC), summing to 15 min.", "r²SCAN relaxation in a fixed cell (14 atoms, 25 k-points, cell with vacuum, 6 steps): 10 s on 4 vCPUs (AMD EPYC).", "r²SCAN single point with band energies, 4 runs (cell with vacuum): from 22 s (28 atoms, 36 k-points, bands at 23 k-points) to 9.4 min (140 atoms, 6 k-points, bands at 17 k-points) on 16 vCPUs, summing to 16 min.", "r²SCAN single point with band energies (14 atoms, 49 k-points, bands at 1 k-point): 7 s on 4 vCPUs (AMD EPYC).", "HSE06 single point with band energies (14 atoms, 49 k-points, bands at 4 k-points): 13 s on 16 vCPUs (AMD EPYC).", "HSE06 single point, 2 runs (cell with vacuum): 31 s (14 atoms, 16 k-points) and 25 min (84 atoms, 2 k-points) on 16 vCPUs (AMD EPYC).", "HSE06 single point (84 atoms, 2 k-points, cell with vacuum): 40 min on 32 vCPUs (Intel Xeon).", "Together these used 49 vCPU-hours.", "These runs were for 7 cuts of its faces together."]}}